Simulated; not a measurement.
{"formula": "Fe2MnGa", "space_group": "I4/mmm", "property": "electric field gradients and quadrupole couplings", "method": {"name": "r²SCAN", "program": "dft", "known_error": "In our tests on 74 crystals, none a known magnet or with a U, 83 quadrupole couplings lay typically 10% from the measured ones, but small ones can be far off, and in four salts with nearly degenerate d orbitals Fe's Mössbauer splittings were mostly 1.6 to 3 times too large."}, "notes": ["The gradients are for atoms at rest. Vzz is the tensor's principal value of largest size. A coupling is the size of eQVzz/h, for the isotope's tabulated quadrupole moment Q (Stone, IAEA, INDC(NDS)-0833, 2021).", "The gradients are those of the magnetic state, whose order, uneven filling of the orbitals or slight distortion can give a site a gradient or an asymmetry that the structure's symmetry forbids. Where it makes a site's atoms differ, the largest is given. An NQR line leaves out the hyperfine field of that order, which would split it.", "The remaining notes are on the crystal's structure and ground state.", "r²SCAN puts the magnetic metals Cr, Fe and Co too low in energy beside many of their compounds, so one that has been made can seem unstable, most of all where that element is among its competing phases.", "A non-collinear magnetic order, of which none was calculated, may be lower.", "r²SCAN can give a metal moments that are too large, or that the real one lacks, and can choose the wrong order."], "caution": "Some of these results are doubtful; see the notes after them.", "structure": {"cell": {"a": 3.638, "c": 7.932}, "sites": [["Fe", "4d", 0, 0.5, 0.25], ["Mn", "2a", 0, 0, 0], ["Ga", "2b", 0, 0, 0.5]], "relaxed_in": "r²SCAN", "starting_structure": "a calculated one from the Materials Project"}, "values": {"sites": {"Fe": {"Vzz_1e21_V_per_m2": 3.41, "asymmetry": 0.0}, "Mn": {"Vzz_1e21_V_per_m2": -5.71, "asymmetry": 0.0, "isotope": "55Mn", "quadrupole_coupling_size_MHz": 45.6, "highest_NQR_line_MHz": 13.7}, "Ga": {"Vzz_1e21_V_per_m2": 0.42, "asymmetry": 0.0, "Vzz_axis": "along c", "isotope": "69Ga", "quadrupole_coupling_size_MHz": 1.74, "highest_NQR_line_MHz": 0.87}}}, "ground_state": {"method": "r²SCAN", "program": "dft", "energy_above_hull_meV_per_atom": 88, "magnetic_order": "ferromagnetic", "kind_of_order_is_decided_in_this_method": false}, "notes_on_the_results": {"notes": ["By Löwdin's projections, Ga's p orbital along the axis of Vzz holds 1.05 electrons, and the two across it 0.96 each on average. These counts move charge from anions to cations, so they compare only between sites with like neighbours, and to about 0.03 electron. In our tests an imbalance of under 0.2 electron followed the gradient poorly.", "At Fe and Mn, a coarser mesh of k-points may change the gradient by up to a quarter, or by 0.04 × 10²¹ V/m² where it is small.", "The remaining notes are on the crystal's structure and ground state.", "The magnetic order is undecided, since the lowest states are too close to rank with confidence."]}, "run_times": {"this_property": ["r²SCAN single point with electric field gradients, 2 runs (4 atoms, spin-polarised): 21 s (7,776 k-points) and 1.8 min (21,296 k-points) on 16 vCPUs.", "r²SCAN single point (4 atoms, 3,888 k-points, spin-polarised): 1.9 min on 4 vCPUs (Intel Xeon).", "Together these used 41 vCPU-minutes."]}}